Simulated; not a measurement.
{"formula": "ZrRh3", "space_group": "Pm-3m", "property": "sound speeds, the Debye temperature, and rough estimates of the thermal conductivity", "method": {"name": "Christoffel's equation for sound, starting from the crystal as relaxed in r²SCAN+rVV10", "program": "dft", "run_in": "r²SCAN+rVV10", "by_quantity": ["Debye temperature, longitudinal speed of sound, transverse speed of sound: r²SCAN+rVV10, from the elastic constants"], "in_general": "The elastic constants, from strained cells in the ground state's own method, give the speeds and the Debye temperature. Cahill's model gives the conductivity of a glass, and Slack's formula a rough one for the crystal, with no scattering calculated and the anharmonicity guessed from Poisson's ratio. In our test on 51 measured crystals, with r²SCAN's elastic constants, Slack's was typically off by a factor of 2.6, either way. The ground state's own program gives the stresses. Our own scripts fit the elastic constants to them, and apply the published formulas."}, "structure": {"cell": {"a": 3.917}, "sites": [["Zr", "1a", 0, 0, 0], ["Rh", "3c", 0, 0.5, 0.5]], "relaxed_in": "r²SCAN+rVV10", "starting_structure": "a measured one from the Crystallography Open Database"}, "values": {"longitudinal_sound_speed_of_a_polycrystal_in_km/s": 6.05, "shear_sound_speed_of_a_polycrystal_in_km/s": 3.37, "Debye_mean_of_the_sound_speeds_in_km/s": 3.73, "highest_sound_speed_in_any_direction_in_km/s": 6.37, "lowest_sound_speed_in_any_direction_in_km/s": 2.84, "acoustic_impedance_of_a_polycrystal_in_MRayl": 66.9, "Debye_temperature_from_the_elastic_constants_in_K": 450, "least_lattice_thermal_conductivity_at_300_K_by_Cahill's_model_in_W/(m_K)": 1.01, "lattice_thermal_conductivity_at_300_K_by_Slack's_formula_in_W/(m_K)": null}, "notes_on_the_results": {"notes": ["Sound, from the elastic constants by the DFT code's r²SCAN+rVV10: in a polycrystal 6.05 km/s lengthwise and 3.37 in shear, from a bulk modulus of 238 GPa, a shear modulus of 125 GPa and a density of 11.05 g/cm³. Its acoustic impedance is 66.9 MRayl.", "The three waves' speeds in km/s are 5.68, 3.78 and 3.78 along a. Over all directions they range from 2.84 to 6.37.", "Debye temperature: 450 K, from a mean speed of 3.73 km/s, which is over the single crystal's directions and weights the slowest waves most.", "Cahill's model gives 1.01 W/(m K) at 300 K for the conductivity that its lattice would have as a glass, which is roughly the least that it could have.", "In r²SCAN+rVV10 it is a metal, whose electrons carry and scatter heat, so Slack's estimate is left out."]}, "run_times": {"this_calculation": ["r²SCAN+rVV10 relaxation in a fixed cell for the elastic constants, 2 runs (4 atoms, 19×19×19 k-mesh, 1 step): 14 to 22 s each on 16 vCPUs (AMD EPYC)."]}}